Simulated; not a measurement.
{"formula": "TlZnInF6", "space_group": "Imma", "property": "refractive index and optical absorption", "method": {"name": "r²SCAN by independent particles, moved to HSE06's gap, without excitons, local fields, phonons or spin–orbit coupling", "program": "dft", "known_error": "In our tests on 54 crystals with direct gaps over 1.2 eV, it missed the refractive index measured below the gap by 3% on average, while Abbe numbers were about a quarter too high, and absorption near the edge was often only half the measured."}, "notes": ["If p, d or f levels of Tl form a band edge, spin–orbit coupling mixes them, which can brighten a weak or forbidden transition, though not one that parity forbids, and can shrink the spread between polarisations.", "The onsets share the error of HSE06's gap. In our tests on ten halides of Tl or Pb, HSE06 without spin–orbit coupling missed the measured gap by 0.3 eV on average, either way.", "In our tests on five halides of Tl or Pb, HSE06's gap with the coupling was 0.4 to 1.0 eV narrower than the measured one.", "The remaining notes are on the crystal's structure and ground state.", "Without spin–orbit coupling, the gap in r²SCAN of a halide of Tl or Pb is typically about 10% too narrow.", "With spin–orbit coupling a gap in r²SCAN is usually too narrow, so it needn't be nearer the real one than the gap without."], "caution": "Some of these results are doubtful; see the notes after them.", "structure": {"cell": {"a": 7.389, "b": 7.772, "c": 10.863}, "sites": [["Tl", "4e", 0, 0.25, 0.5398], ["Zn", "4c", 0.25, 0.25, 0.25], ["In", "4a", 0, 0, 0], ["F", "4e", 0, 0.25, 0.3068], ["F", "4e", 0, 0.25, 0.9259], ["F", "16j", 0.2095, 0.0678, 0.1166]], "relaxed_in": "r²SCAN", "starting_structure": "a calculated one from the Alexandria database"}, "values": {"refractive_index_at_long_wavelengths": 1.53, "electronic_permittivity": 2.35, "refractive_index_at_589_nm": 1.55, "refractive_index_at_589_nm_by_polarisation": {"along a": 1.55, "along b": 1.55, "along c": 1.54}, "birefringence_at_long_wavelengths": 0.007, "birefringence_at_589_nm": 0.007, "abbe_number": 52, "onset_of_direct_absorption_at_1_per_μm_eV": 6.37, "onset_above_band_gap_eV": 0.48, "onset_of_direct_absorption_at_10_per_μm_eV": 6.74, "direct_absorption_at_589_nm_per_μm": 0, "efficiency_of_an_ideal_solar_cell_0.5_μm_thick_by_direct_absorption_percent": 0.0}, "ground_state": {"method": "r²SCAN", "program": "dft", "energy_above_hull_meV_per_atom": 24, "magnetic_order": "none"}, "notes_on_the_results": {"notes": ["Every transition is moved up by 1.58 eV, which makes the least direct gap 6.03 eV, as in HSE06. The band gap in HSE06 is 5.89 eV, and without phonons nothing is absorbed between the two.", "The transition across r²SCAN's least direct gap, at Γ, is forbidden or nearly so: its Kane energy 2|p|²/m is under 0.01 eV. The first transition at that point whose mean Kane energy is 1 eV or more lies 1.25 eV higher.", "Direct absorption that is under 1 per μm, but can still matter in a thick piece, begins at the least direct gap of 6.03 eV.", "Some polarisation reaches 1 per μm at 6.23 eV, and at 6.74 eV all of them do, a spread of 0.52 eV. By axis, it is first reached at 6.74 eV along a, 6.56 eV along b and 6.23 eV along c.", "Up to 13 eV, the mean ε₂, smoothed by 0.1 eV, has peaks of 2.0 at 7.4 eV, 2.6 at 8.7 eV and 2.7 at 9.2 eV.", "Spin–orbit coupling, which is left out, narrows the least direct gap by 0.29 eV, and may move the onsets by as much."]}, "run_times": {"this_property": ["HSE06 single point with band energies (18 atoms, 16 k-points, bands at 2 k-points): 17 s on 16 vCPUs (Intel Xeon).", "r²SCAN single point with independent-particle optics (18 atoms, 72 k-points, 36-point k-mesh for the optics, 143 bands, k·p interpolation between the k-points): 94 s on 4 vCPUs (Intel Xeon).", "r²SCAN single point with independent-particle optics (18 atoms, 72 k-points, 1 k-point for the optics, 35 empty bands): 37 s on 4 vCPUs (Intel Xeon).", "Together these used 13 vCPU-minutes."]}}